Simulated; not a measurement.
{"formula": "Mg5Ag4", "space_group": "P6_3/mcm", "property": "optical response and colour of a metal", "method": {"name": "r²SCAN", "program": "dft", "known_error": "In our tests on 21 metals, its reflectance near 633 nm missed the measured one by 4 percentage points in the median, but by 19 to 28 in copper, TiN and AuAl₂, and in an earlier test by 38 in VN."}, "notes": ["The spectrum is that of independent particles, without local fields or spin–orbit coupling. The free electrons' damping isn't calculated, but taken as 0.1 eV. The transitions between bands are smeared by 0.1 eV, and their lifetimes, which would smooth peaks and dips, are left out.", "A reflectance is a flat surface's at normal incidence, and the colour is that of its mirror reflection in daylight. They and ε are means over polarisations. The film is free-standing and has that mean ε, and the sunlight is AM1.5G. The sphere is far smaller than the wavelength, and a value for a range is a mean over photon energy.", "r²SCAN puts the filled d bands of Ag too high, so any transitions from them begin too low, in a true metal by some tenths of an eV.", "The lowest plasmon is taken as the first energy at which ε₁ rises through zero with an ε₂ under 2, or under 5 if that zero is sharp. The strongest peak of energy loss can lie far higher. Over 8 eV ε₁ often grazes zero, so the plasmon can be many eV wide, and another zero could have counted. Its energy hasn't been tested against measurement."], "structure": {"cell": {"a": 8.219, "c": 5.758}, "sites": [["Mg", "4d", "1/3", "2/3", 0], ["Mg", "6g", 0.2971, 0, 0.25], ["Ag", "2b", 0, 0, 0], ["Ag", "6g", 0.6314, 0, 0.25]], "relaxed_in": "r²SCAN", "starting_structure": "a calculated one from the Alexandria database"}, "values": {"unscreened_plasma_energy_of_free_electrons_eV": 5.42, "least_unscreened_plasma_energy_over_polarisations_eV": 5.34, "polarisation_of_plasmon_and_onset": "none, as they are those of the mean ε", "lowest_plasmon_eV": 8.72, "interband_onset_eV": null, "reflectance_percent": {"450 nm": 78, "550 nm": 81, "633 nm": 83, "650 nm": 83}, "permittivity_at_633_nm": {"ε1": -26, "ε2": 15}, "interband_ε2": {"0.5 eV": 129, "0.75 eV": 69, "1 eV": 55, "1.25 eV": 41, "1.5 eV": 29, "2 eV": 14, "3 eV": 5.5, "5 eV": 1.6}, "plasmonic_quality_−ε1/ε2_at_633_nm": 1.7, "colour_CIELAB": {"L*": 92, "a*": 0, "b*": 2, "C*": 2}, "sunlight_absorbed_by_an_opaque_piece_percent": 18, "daylight_through_a_10_nm_film_percent": 24, "width_of_hyperbolic_range_eV": 0.0, "absorption_of_a_small_sphere_in_water_um2_per_um3": {"400 to 700 nm": 11, "700 to 1350 nm": 2.3}, "mean_interband_ε2_from_800_to_2500_nm": 57}, "ground_state": {"method": "r²SCAN", "program": "dft", "energy_above_hull_meV_per_atom": 37, "magnetic_order": "none"}, "notes_on_the_results": {"notes": ["The free electrons' plasma energy is 5.42 eV (5.3 across c and 5.6 along c). With the transitions between bands, the lowest plasmon lies at 8.72 eV, where the mean ε₁ rises through zero and ε₂, with the free electrons' part, is 0.99.", "The mean ε₂ of the transitions between bands is already over 1 at 0.3 eV, the lowest energy that is looked at, so no onset is given. A clear window, in which it stays under 1 just above the plasmon, is looked for only where the plasmon lies under 5 eV.", "At 633 nm, depending on the polarisation, it reflects 84% across c and 81% along c, a contrast of 3 points.", "Between 0.5 and 5 eV, a small sphere of it in water absorbs with its most prominent peak at 4.68 eV, where its cross-section for each volume is 324 μm² per μm³ and ε is −3.4 + 1.4i. The sphere's plasmon needs ε₁ near −3.5 and a small ε₂."]}, "run_times": {"this_property": ["r²SCAN single point with independent-particle optics (18 atoms, 216 k-points, 226 bands, k·p interpolation between the k-points): 3.6 min on 4 vCPUs (Intel Xeon)."]}}